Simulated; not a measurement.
{"formula": "AgHgVO4", "space_group": "C2", "property": "spin–orbit splittings at the band edges", "method": {"name": "r²SCAN with spin–orbit coupling", "program": "dft", "known_error": "In our tests on 11 semiconductors with no atom heavier than tellurium, r²SCAN's split-off energies were typically 5% under the measured ones (in Carrier and Wei, arXiv:cond-mat/0403409), while its gaps are usually too narrow, and its spin splittings have had only one test against measurement (Sakano et al., arXiv:1205.3005)."}, "notes": ["The bands, and so the gap, were made self-consistent with spin–orbit coupling, with no atom moved.", "Coordinates of k are in the reciprocal axes of the conventional cell.", "The remaining notes are on the crystal's structure and ground state.", "A real form can lie above another if it is made at high pressure or temperature. DFT can also misrank two forms, as r²SCAN puts rutile above anatase, and hcp Co above bcc.", "r²SCAN puts Cu's and Ag's filled d levels too high, so such a compound's gap is typically 0.8 to 1.5 eV too narrow, and can close."], "caution": "The crystal's structure or ground state is in some doubt; see the notes after the results.", "structure": {"cell": {"a": 10.321, "b": 5.438, "c": 7.158, "beta": 98.43}, "sites": [["Ag", "4c", 0.1331, 0, 0.2173], ["Hg", "2a", 0, 0.5253, 0], ["Hg", "2b", 0, 0.4858, 0.5], ["V", "4c", 0.187, 0.9894, 0.7283], ["O", "4c", 0.1355, 0.1364, 0.5239], ["O", "4c", 0.117, 0.1157, 0.9029], ["O", "4c", 0.1379, 0.5419, 0.2328], ["O", "4c", 0.1434, 0.6827, 0.7146]], "relaxed_in": "r²SCAN", "starting_structure": "a measured one from the Crystallography Open Database"}, "values": {"r²SCAN_gap_without_the_coupling_eV": 1.67, "r²SCAN_gap_with_the_coupling_eV": 1.63, "valence_top_at": "near k = (0.02, 0.52, −0.5)", "conduction_bottom_at": "Γ", "valence_spin_splitting_meV": 24, "conduction_spin_splitting_meV": 0, "conduction_spin_splitting_coefficient_α_eV_Å": "under 0.05"}, "ground_state": {"method": "r²SCAN", "program": "dft", "energy_above_hull_meV_per_atom": 28, "magnetic_order": "none"}, "notes_on_the_results": {"notes": ["Without the coupling, neither edge is a threefold level that lies clear of the other bands, so no split-off energy is given.", "Spins at the valence edge: the band's two branches lie 24 meV apart, with their spins along [0 1 0]. The edge is a valley away from the k-points at which time reversal makes them meet, so it has no linear coefficient. Of such points the band comes nearest to the edge at the zone-boundary point k = (0.5, 0.5, −0.5), 21 meV lower, near which its branches part by 2αk, with α of 0.08 eV Å roughly along [2 −3 0] and under 0.05 across it.", "Spins at the conduction edge: the band's two branches lie within 1 meV of each other. Near Γ they have no splitting that is linear in k, or one with a coefficient under 0.05 eV Å. The fit gives about 0.031, which is too small to be resolved here.", "The remaining notes are on the crystal's structure and ground state.", "The crystal lies 28 meV per atom above another structure of this formula, one from our own calculations in space group P-1."]}, "run_times": {"this_property": ["r²SCAN+SOC single point with band energies (14 atoms, 50 k-points, with a search for the band edges over many further k-points): 43 s on 16 vCPUs (AMD EPYC)."]}}